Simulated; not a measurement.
{"material": "amorphous Si₆₉Al₃₁ oxide", "family": "silicate glasses and oxynitrides", "design": {"base": "Si", "second": "Al", "second_percent": 31, "third": null, "third_percent": 0, "fourth": null, "fourth_percent": 0, "nitrogen": 0}, "nominal_atomic_percent": {"Al": 10.9, "O": 64.85, "Si": 24.25}, "method": "One cell of this glass, which learned potentials quenched from the melt and DFT then relaxed. One cell's values scatter about the glass's. Springs kept the hot anions from pairing. So fast a quench leaves more disorder than a real glass has, and the composition may really crystallise or unmix. VASP then calculated the cells in r²SCAN+rVV10 at one k-point, without spin. A cell counts as relaxed if no force is over 0.15 eV/Å. A learned potential proposes how the ions follow a strain or a field, and directions in which it slides are pinned. That can leave one cell's modulus a fifth too high. The moduli are Voigt's averages, an upper bound. Neighbours are counted within 1.32 times the cation's usual distance to its three nearest anions, and their means are over the cations. The mean bond length averages each kind of bond's median. The formation energy is from the elements' crystals and molecules, whose runs had their own cutoff and k-meshes, with no correction. The electrons' responses are plain r²SCAN's. The spectrum is of independent electrons on a finer mesh, with the empty bands raised by HSE06's shift. Tauc's line is fitted where α is 30,000 to 200,000 per cm, and no gap is given where it ends well below the cells' lowest transitions. The index is at 633 nm, from ε∞ in a finite field, with that spectrum's dispersion.", "check_against_measurements": {"summary": "Against measurements on dense films and bulk glasses of oxides and oxynitrides, this method's mean error, and its root-mean-square error in a change, were: density 1% low and 5% (45 cases); Young's modulus 18% low and 21% (29 cases); index 1% high and 3% (34 cases); dielectric constant κ 3% low and 37% (76 cases); Tauc gap 13% low and 23% (31 cases, and 1 with no value). Over amorphous materials of all sorts, they were 1% high and 2% for 50 bond lengths, and 1% high and 13% for 53 coordination numbers. No formation energy or thermal conductivity was compared.", "properties": {"density": {"bar": "met", "least_change_taken_as_resolved": "12%"}, "Young's modulus": {"bar": "missed, with an error in a change of 21% (23% among films), against a bar of 11% and 64% for predicting no change", "least_change_taken_as_resolved": "26%"}, "refractive index": {"bar": "missed, with an error in a change of 4.1% among films, against a bar of 3.5% and 19% for predicting no change", "least_change_taken_as_resolved": "7%"}, "dielectric constant κ": {"bar": "missed, with an error in a change of 37% (45% among films), against a bar of 15% and 90% for predicting no change", "least_change_taken_as_resolved": "45%"}, "Tauc gap": {"bar": "missed, with an error in a change of 23%, against a bar of 9% and 39% for predicting no change", "least_change_taken_as_resolved": "26%"}, "mean bond length": {"bar": "missed, with an error in a change of 2.7% among films, against a bar of 2% and 22% for predicting no change", "least_change_taken_as_resolved": "4%"}, "mean coordination number": {"bar": "missed, with an error in a change of 13% (15% among films), against a bar of 10% and 69% for predicting no change", "least_change_taken_as_resolved": "17%"}}}, "atoms_in_the_cell": {"Al": 10, "O": 63, "Si": 24}, "density_g_per_cm3": 2.499, "youngs_modulus_gpa": 72.322, "mean_coordination": 4.029, "mean_bond_length_angstrom": 1.658, "formation_energy_ev_per_atom": -2.986, "static_dielectric_constant": 4.922, "refractive_index": 1.53, "tauc_gap_ev": 6.486, "bulk_modulus_gpa": 40.953, "shear_modulus_gpa": 29.992, "electronic_dielectric_constant": 2.313, "hse06_gap_between_levels_at_gamma_ev": 6.192, "failures": [], "structure_from_the_learned_potential": {"cubic_cell_side_angstrom": 11.005, "positions_angstrom": {"Al": [[3.934, 0.532, 6.504], [8.64, 1.22, 0.673], [3.542, 4.193, 10.312], [6.766, 4.563, 3.318], [7.118, 3.239, 10.075], [4.886, 9.034, 8.264], [4.682, 1.757, 9.888], [9.884, 8.5, 3.092], [6.234, 3.675, 6.377], [0.166, 1.786, 2.106]], "O": [[7.738, 0.134, 7.372], [3.284, 9.466, 0.97], [5.71, 3.174, 3.235], [4.647, 0.561, 0.114], [8.011, 8.463, 10.174], [7.105, 4.579, 5.06], [0.538, 5.883, 7.79], [5.699, 5.824, 2.77], [8.584, 3.617, 9.212], [3.552, 9.909, 7.314], [4.934, 0.996, 8.02], [7.304, 7.109, 5.459], [1.503, 3.431, 5.043], [9.343, 5.251, 0.427], [3.118, 6.687, 2.555], [2.399, 1.068, 5.914], [4.18, 8.454, 9.674], [3.289, 2.141, 3.693], [10.455, 7.43, 10.554], [5.267, 3.51, 10.159], [10.4, 3.27, 1.739], [6.678, 1.587, 9.561], [0.665, 6.031, 1.499], [4.647, 7.109, 4.78], [9.601, 1.424, 10.276], [10.764, 7.538, 5.858], [8.331, 4.565, 2.718], [9.443, 0.947, 2.313], [0.513, 8.277, 3.447], [2.958, 2.48, 9.933], [0.819, 1.321, 3.636], [5.828, 9.226, 0.663], [0.94, 9.648, 7.508], [7.743, 10.822, 0.361], [2.565, 7.512, 7.749], [9.081, 1.081, 5.155], [9.127, 9.81, 3.795], [3.657, 4.724, 4.152], [4.832, 10.701, 2.666], [1.44, 6.07, 4.582], [7.909, 2.932, 0.708], [6.207, 9.154, 4.343], [2.158, 8.571, 5.417], [9.473, 7.579, 8.152], [7.132, 0.488, 3.526], [6.575, 5.134, 7.328], [0.351, 3.056, 9.485], [1.67, 9.272, 9.971], [2.953, 4.673, 0.862], [5.099, 0.292, 5.265], [9.769, 1.876, 7.622], [6.235, 10.061, 9.135], [2.788, 5.147, 6.617], [10.184, 9.793, 9.422], [1.142, 1.519, 0.684], [7.317, 2.431, 6.76], [5.641, 8.368, 6.906], [9.165, 5.585, 6.547], [2.887, 5.246, 9.136], [4.737, 3.042, 5.767], [2.475, 7.122, 0.083], [9.383, 7.425, 1.907], [1.208, 0.66, 9.158]], "Si": [[9.523, 8.318, 9.585], [10.245, 6.526, 0.874], [5.789, 10.676, 3.965], [5.918, 7.969, 5.39], [10.266, 6.632, 7.116], [4.45, 3.116, 4.172], [6.525, 0.524, 8.356], [2.256, 4.827, 5.156], [8.55, 1.42, 6.658], [4.653, 10.304, 1.118], [2.934, 8.581, 10.667], [9.042, 4.014, 1.427], [4.34, 6.207, 3.472], [2.279, 6.077, 1.269], [1.941, 1.892, 4.61], [7.004, 9.625, 10.661], [0.998, 7.62, 4.795], [1.361, 1.933, 10.157], [2.179, 5.93, 7.907], [9.814, 2.551, 9.137], [8.724, 0.342, 3.733], [0.717, 10.147, 9.044], [2.268, 8.91, 6.984], [7.593, 5.703, 6.195]]}}, "structure_relaxed_by_dft": {"cubic_cell_side_angstrom": 10.905, "positions_angstrom": {"Al": [[3.906, 0.599, 6.464], [8.533, 1.244, 0.616], [3.52, 4.169, 10.241], [6.754, 4.416, 3.357], [7.057, 3.317, 9.999], [4.882, 9.03, 8.191], [4.692, 1.767, 9.816], [9.8, 8.476, 3.084], [6.091, 3.49, 6.415], [0.171, 1.738, 2.045]], "O": [[7.864, 0.037, 7.396], [3.2, 9.43, 0.965], [5.672, 3.054, 3.2], [4.629, 0.634, 0.198], [7.857, 8.387, 9.986], [7.069, 4.294, 5.12], [0.545, 5.829, 7.707], [5.716, 5.702, 2.805], [8.516, 3.708, 9.127], [3.545, 9.858, 7.235], [4.871, 1.103, 7.961], [7.206, 6.865, 5.43], [1.452, 3.369, 4.966], [9.2, 5.251, 0.463], [3.133, 6.636, 2.517], [2.345, 1.024, 5.859], [4.142, 8.439, 9.579], [3.211, 2.058, 3.605], [10.315, 7.407, 10.428], [5.237, 3.554, 10.093], [10.383, 3.262, 1.679], [6.649, 1.648, 9.505], [0.621, 6.031, 1.501], [4.59, 6.993, 4.77], [9.516, 1.482, 10.14], [10.639, 7.426, 5.723], [8.343, 4.462, 2.815], [9.337, 0.979, 2.256], [0.54, 8.23, 3.347], [2.961, 2.469, 9.838], [0.745, 1.237, 3.595], [5.757, 9.176, 0.646], [0.92, 9.571, 7.383], [7.718, 10.707, 0.336], [2.562, 7.46, 7.657], [8.935, 1.218, 5.08], [9.13, 9.794, 3.853], [3.629, 4.622, 4.085], [4.743, 10.534, 2.717], [1.443, 6.002, 4.481], [7.84, 2.954, 0.724], [6.216, 9.004, 4.342], [2.164, 8.498, 5.326], [9.363, 7.523, 8.01], [7.058, 0.452, 3.465], [6.489, 4.933, 7.354], [0.389, 3.114, 9.409], [1.613, 9.222, 9.858], [2.879, 4.617, 0.878], [5.118, 0.252, 5.289], [9.698, 2.027, 7.505], [6.156, 10.108, 9.006], [2.78, 5.081, 6.531], [10.042, 9.752, 9.279], [1.152, 1.449, 0.643], [7.05, 2.123, 6.94], [5.619, 8.235, 6.891], [9.097, 5.422, 6.532], [2.892, 5.206, 9.049], [4.625, 2.901, 5.708], [2.443, 7.071, 0.059], [9.238, 7.441, 1.894], [1.18, 0.706, 8.99]], "Si": [[9.381, 8.274, 9.436], [10.107, 6.537, 0.867], [5.753, 10.518, 3.968], [5.88, 7.818, 5.382], [10.168, 6.547, 7.017], [4.381, 3.015, 4.095], [6.549, 0.715, 8.161], [2.224, 4.754, 5.081], [8.527, 1.355, 6.634], [4.587, 10.236, 1.14], [2.883, 8.542, 10.555], [9.0, 3.993, 1.457], [4.329, 6.111, 3.441], [2.234, 6.044, 1.259], [1.874, 1.822, 4.549], [6.899, 9.587, 10.496], [1.006, 7.553, 4.697], [1.372, 1.937, 10.036], [2.184, 5.882, 7.822], [9.748, 2.65, 9.05], [8.65, 0.392, 3.68], [0.678, 10.091, 8.909], [2.273, 8.854, 6.891], [7.52, 5.491, 6.212]]}}, "run_times": ["melt and quench on the learned potential PET-MAD-S 1.6 (with VASP's single points, to correct its pressure), 6 runs (97 to 102 atoms): 2,769 to 5,760 s each on 4 vCPUs (AMD EPYC, Intel Xeon).", "r²SCAN+rVV10 relaxation in VASP, 6 runs (97 to 102 atoms): 228 to 786 s each on 16 vCPUs (AMD EPYC, Intel Xeon).", "r²SCAN response to a field in VASP, 4 runs (97 to 102 atoms): 565 to 1,538 s each on 16 vCPUs (AMD EPYC, Intel Xeon).", "r²SCAN+rVV10 force constants in VASP, 4 runs (97 to 102 atoms): 450 to 543 s each on 16 vCPUs (AMD EPYC, Intel Xeon).", "r²SCAN+rVV10 elastic constants in VASP, 6 runs (97 to 102 atoms): 591 to 1,081 s each on 16 vCPUs (AMD EPYC, Intel Xeon).", "HSE06 levels in VASP, 4 runs (97 to 102 atoms): 86 to 143 s each on 16 vCPUs (AMD EPYC).", "r²SCAN optical spectrum in VASP, 4 runs (97 to 102 atoms): 434 to 539 s each on 16 vCPUs (AMD EPYC, Intel Xeon).", "r²SCAN response to a field in VASP (again, by damped steps, as the Born charges had missed their sum rule), 2 runs (97 to 102 atoms): 1,861 to 1,974 s each on 16 vCPUs (AMD EPYC)."]}